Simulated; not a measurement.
{"property": "core-level binding energies and their shifts (XPS)", "surface": "α-cristobalite SiO₂(101) with 4.9 single silanols per nm²", "species": "What this step leaves on the surface.", "step": "Co-reactant's ligand exchange, on α-cristobalite SiO₂(101) with 4.9 single silanols per nm²: first TaCl₅ binds at O–H and loses Cl as HCl; and in this step NH₃ replaces the grafted group's Cl with NH₂, releasing HCl", "equation": "O–TaCl₄* + NH₃ → O–TaCl₃(NH₂)* + HCl", "notation": "A star marks what is bound to the surface. The atoms before a grafted atom count the surface's hydrogens that its ligands have taken, and it may be bonded to more.", "molecules": ["TaCl₅, tantalum pentachloride", "NH₃, ammonia", "HCl, hydrogen chloride"], "structure_from": "r²SCAN+rVV10 in our DFT code relaxed it, after a search with a learned potential. In that functional the step's energy is +0.37 eV, where a negative one is downhill. That doesn't show that the step occurs, and the product may have lower forms.", "series": ["Core levels after a step on several surfaces: first TaCl₅ binds at X–H and loses Cl as HCl; and in this step NH₃ replaces the grafted group's Cl with NH₂, releasing HCl, changing the surface", "Core levels after a step on α-cristobalite SiO₂(101) with 4.9 single silanols per nm²: first MCl₅ binds at O–H and loses Cl as HCl; and in this step NH₃ replaces the grafted group's Cl with NH₂, releasing HCl, changing the central atom M", "Core levels after a step on α-cristobalite SiO₂(101) with 4.9 single silanols per nm²: first TaL₅ binds at O–H and loses L as HL; and in this step NH₃ replaces the grafted group's L with NH₂, releasing HL, changing the ligand L", "Core levels after a step on α-cristobalite SiO₂(101) with 4.9 single silanols per nm²: first TaCl₅ binds at O–H and loses Cl as HCl; and in this step HY replaces the grafted group's Cl with Y, releasing HCl, changing the molecule HY"], "slab": "The slab was cut from the bulk crystal, with two sheets of tetrahedra. Its lowest layers are held at the bulk's places, and their cut bonds are capped with H. Its top was annealed with the learned potential PET-MAD-S 1.6, and r²SCAN+rVV10 then chose among several forms. Here its cell has 64 O, 32 Si, 17 H, Ta, 3 Cl and N in all, on 1.63 nm², which makes 0.61 of the added species per nm².", "definition": "A binding energy is the energy that takes one electron out of that atom's core shell, with the other electrons relaxed and the nuclei held, as in the main line of an X-ray photoelectron spectrum (XPS). It counts from the clean face's vacuum level, with the substrate's own lines held where they are on the clean face, as spectra are aligned in practice. A measured spectrum counts from the sample's Fermi level, and so lies several eV lower, so it's the distances between the lines here, the substrate's included, that compare with one. A shift is this line less the other, so that a positive one is a higher binding energy. Its initial-state part is the change in the depth of the shell's Kohn–Sham level without a hole, and its final-state part is the rest, which is negative where the hole is better screened. Satellites, multiplets and vibrations are left out.", "method": "Plane-wave PAW DFT in VASP 6.6.1, in r²SCAN, HSE06 and PBEsol, all on that one structure, with a cutoff of 450 eV, real-space projectors, Gaussian smearing of 0.05 eV, the Γ point, and the Coulomb kernel cut off across the vacuum. The PAW files are O, Si_GW, H, Ta_pv, Cl_GW and N_GW. Each energy is the difference of two self-consistent total energies, with and without the hole (ΔSCF). The hole is spherical and has no spin, and the rest of the core is frozen. The runs have no spin. The electron leaves the slab. Our own classical correction turns the thin slab, with a hole in every cell, into a thick solid with one hole. It treats the hole as a charge in a layered dielectric (after Komsa and Pasquarello, Phys. Rev. Lett. 110, 095505, 2013), whose permittivity is the slab's own answer to a field in r²SCAN. With a hole the bands' fillings are held, with few or no empty bands, so VASP's warnings of too few bands and of their order are expected. The energy is minimised until a step gains under 3 meV, or for at most 16 steps (twice, if those still gain over 30), in PBEsol from the ground state's orbitals, and then in each other functional from the last one's. That aims at the state which grows out of the ground state, though where the hole pulls an empty level down, electrons can drift into it. Charges are Bader's, from critic2, and count the hole's own. They're only a rough guide to a shift, since a hole makes its atom's basin swell, and the border between two atoms of one element moves easily. So a species' gain of Bader electrons overstates what the hole draws from the slab, most of all where its atom is bonded to the surface. A bond here is a distance within about 0.4 Å of the sum of two covalent radii.", "scale": "The calculation gives only differences, so each functional is made to match one measured line of each element, which no shift depends on: Ta 4f7/2 at 21.6 eV from the Fermi level in tantalum (as given by the X-Ray Data Booklet), with HSE06 made to match r²SCAN on TaCl5 gas instead; Cl 2p3/2 at 207.39 eV in HCl gas (as given by Beach, 1985); N 1s at 405.52 eV in NH3 gas (as given by Jana and Herbert, 2023); O 1s at 539.9 eV in H2O gas (as given by Ozaki et al., 2016); Si 2p3/2 at 107.1 eV in SiH4 gas (our estimate from the 107.3 eV that Ozaki et al., 2016 give for Si 2p, which we take for the doublet's centre). ", "known_errors": "Our lab check was on OH, water and small molecules on oxides, half of them on TiO₂. r²SCAN missed 14 measured shifts between two lines of one element in one sample by 0.30 eV on average, or 11% of their mean size (HSE06 by 0.31 eV and PBEsol by 0.29 eV), and by 1.1 at most, and had the right sign in 14 of the 14 of 0.2 eV or more. It missed 4 distances between lines of unlike elements by 0.34 eV on average, or 0.16% (HSE06 by 0.26 eV and PBEsol by 0.53 eV), and by 0.5 at most. That met our own marks. It had no case like this one, with such a species on this sort of substrate, so these values' errors may be larger. A transition metal's own line in a compound is less sure: r²SCAN missed 6 measured shifts of Ti, Cr, Fe and Co between gases by 0.45 eV on average, or 18% (HSE06 by 0.30 eV). The scale of Ta is set in a metallic crystal, and carries over to other materials less well. On such scales r²SCAN's binding energies of gases were off from measurements by -0.1 to +0.1 eV for Sn, -1.2 to -0.3 eV for Ti, -1.1 to -0.3 eV for Cr, +0.3 to +0.4 eV for Fe and +0.2 to +0.9 eV for Co (at most 0.3%), and no other element was tested. A distance between such a line and another element's has that error too, and shifts between like compounds should be surer. On the molecules by which we chose the PAW files, r²SCAN's shifts differed on average from those of all-electron PySCF, whose whole core relaxes, by 0.19 eV for Ta (6%; 3 molecules; 0.07 eV in the final-state part alone), 0.09 eV for Cl (3%; 7 molecules; 0.03 eV in the final-state part alone), 0.04 eV for N (1%; 8 molecules; 0.02 eV in the final-state part alone), 0.03 eV for O (2%; 8 molecules; 0.05 eV in the final-state part alone) and 0.18 eV for Si (7%; 6 molecules; 0.11 eV in the final-state part alone). In tests on a few insulators and semiconductors, a line moved by 0.03 eV on average and 0.16 at most with the holes twice as far apart, at the same coverage (21 holes, in PBEsol); by 0.03 eV on average and 0.10 at most with a thicker slab (9 holes, in PBEsol); by 0.01 eV on average and 0.08 at most with a finer k-mesh (15 holes, in PBEsol); by 0.03 eV on average and 0.13 at most with a cutoff of 600 eV and exact projectors (9 holes, in r²SCAN). Between our thin slabs of one compound, the distance of the substrate's own lines from each other varies by up to about 0.4 eV (0.7 in SrTiO₃). No shift of a surface species from a free molecule was checked against measurements, and such a one also has the error of the face's vacuum level. The lines are for this coverage, and include the field of the species in the other cells. In three PBEsol tests outside metals, a quarter of the coverage moved a line by 0.14 to 0.37 eV, or 14 to 27% of the species' change to the vacuum level. A line also depends on its structure: bonds 0.02 Å shorter moved one molecule's Hf 4f by 0.22 eV.", "substrate": {"about": "Its own lines are of a hole on one atom near the clean slab's middle, which is only 4 Å under its outermost atoms, moved by their initial-state shifts to the mean of that element's atoms there.", "binding_energy_eV": {"Si 2p3/2": {"r²SCAN": 108.64, "HSE06": 108.69, "PBEsol": 108.4}, "O 1s": {"r²SCAN": 537.97, "HSE06": 537.95, "PBEsol": 537.94}}, "electronic_permittivity_in_the_slab's_middle_in_r²SCAN": 2.2, "change_of_the_vacuum_level_from_the_clean_face's_in_r²SCAN_eV": 0.01}, "lines": [{"line": "Ta 4f7/2", "atom": "Ta1", "which_is": "Ta in Cl3H2NTa, bonded to N and 3 Cl, and to 2 O of the surface", "atoms_like_it_with_itself": 1, "bond_lengths_ang": {"N": [1.93], "Cl": [2.33, 2.38, 2.4], "surface O": [1.9, 2.39]}, "height_over_the_clean_face's_outermost_heavy_atom_ang": 1.3, "binding_energy_eV": {"r²SCAN": 32.72, "HSE06": 32.74, "PBEsol": 32.08}, "shifts": [{"from": "free TaCl5's Ta bonded to 5 Cl", "eV": {"r²SCAN": -1.12, "HSE06": -1.1, "PBEsol": -1.16}, "initial-state_part_in_r²SCAN_eV": -0.56, "final-state_part_in_r²SCAN_eV": -0.56}], "in_r²SCAN": {"bader_charge_without_and_with_the_hole_e": [2.69, 2.46], "species'_gain_of_bader_electrons_with_the_hole": 0.34, "correction_for_the_hole's_images_already_included_eV": 2.2}}, {"line": "Cl 2p3/2", "atom": "Cl2", "which_is": "Cl in Cl3H2NTa, bonded to Ta", "atoms_like_it_with_itself": 3, "bond_lengths_ang": {"Ta": [2.4]}, "hydrogen_bonds": ["accepted from O, 2.14 Å from the H"], "height_over_the_clean_face's_outermost_heavy_atom_ang": 1.2, "binding_energy_eV": {"r²SCAN": 204.61, "HSE06": 204.63, "PBEsol": 204.61}, "shifts": [{"from": "free TaCl5's Cl bonded to Ta (the mean of 5 such atoms, at 205.97 eV in r²SCAN, which lie from 205.54 to 206.26)", "eV": {"r²SCAN": -1.36, "HSE06": -1.37, "PBEsol": -1.36}, "initial-state_part_in_r²SCAN_eV": -0.84, "final-state_part_in_r²SCAN_eV": -0.52}], "in_r²SCAN": {"bader_charge_without_and_with_the_hole_e": [-0.61, 0.07], "species'_gain_of_bader_electrons_with_the_hole": 0.14, "range_of_the_like_atoms'_initial-state_shifts_from_this_one_eV": [-0.02, 0.19], "correction_for_the_hole's_images_already_included_eV": 2.19}}, {"line": "N 1s", "atom": "N3", "which_is": "N in Cl3H2NTa, bonded to 2 H and Ta", "atoms_like_it_with_itself": 1, "bond_lengths_ang": {"H": [1.01, 1.01], "Ta": [1.93]}, "height_over_the_clean_face's_outermost_heavy_atom_ang": 2.4, "binding_energy_eV": {"r²SCAN": 404.55, "HSE06": 404.61, "PBEsol": 404.53}, "shifts": [{"from": "free NH3's N bonded to 3 H", "eV": {"r²SCAN": -0.97, "HSE06": -0.91, "PBEsol": -0.99}, "initial-state_part_in_r²SCAN_eV": 1.62, "final-state_part_in_r²SCAN_eV": -2.59}], "in_r²SCAN": {"bader_charge_without_and_with_the_hole_e": [-1.31, -1.25], "species'_gain_of_bader_electrons_with_the_hole": 0.16, "correction_for_the_hole's_images_already_included_eV": 2.24}}, {"line": "O 1s", "atom": "O4", "which_is": "surface O bonded to H and Si, and to Ta of the species", "atoms_like_it_with_itself": 1, "bond_lengths_ang": {"H": [0.98], "Si": [1.68], "species Ta": [2.39]}, "hydrogen_bonds": ["donated to O, 2.10 Å from the H"], "height_over_the_clean_face's_outermost_heavy_atom_ang": -0.1, "binding_energy_eV": {"r²SCAN": 539.21, "HSE06": 539.23, "PBEsol": 539.08}, "shifts": [{"from": "the substrate's own line", "eV": {"r²SCAN": 1.24, "HSE06": 1.27, "PBEsol": 1.14}, "initial-state_part_in_r²SCAN_eV": 1.22, "final-state_part_in_r²SCAN_eV": 0.02}], "in_r²SCAN": {"bader_charge_without_and_with_the_hole_e": [-1.48, -0.91], "correction_for_the_hole's_images_already_included_eV": 2.06}}, {"line": "O 1s", "atom": "O5", "which_is": "surface O bonded to Si, and to Ta of the species", "atoms_like_it_with_itself": 1, "bond_lengths_ang": {"Si": [1.64], "species Ta": [1.9]}, "height_over_the_clean_face's_outermost_heavy_atom_ang": -0.3, "binding_energy_eV": {"r²SCAN": 537.49, "HSE06": 537.47, "PBEsol": 537.5}, "shifts": [{"from": "the substrate's own line", "eV": {"r²SCAN": -0.48, "HSE06": -0.48, "PBEsol": -0.44}, "initial-state_part_in_r²SCAN_eV": 0.47, "final-state_part_in_r²SCAN_eV": -0.95}], "in_r²SCAN": {"bader_charge_without_and_with_the_hole_e": [-1.37, -0.82], "correction_for_the_hole's_images_already_included_eV": 2.11}}], "agreement_of_the_functionals": {"shifts_whose_sign_they_agree_on": 5, "shifts_whose_sign_they_disagree_on": 0, "their_mean_span": "0.07 eV, or 7% of the shifts' mean size"}, "clean_face's_top_atoms'_binding_energies_in_r²SCAN_eV": ["O bonded to H and Si, 0.3 Å deep: 538.52", "O bonded to 2 Si, 1.3 Å deep: 538.13", "O bonded to 2 Si, 1.9 Å deep: 538.04", "O bonded to 2 Si, 2.9 Å deep: 537.98"], "structure": {"about": "In Å, with z along the outward normal. The atoms with lines are numbered, and the rest of the species and the slab's nearest atoms follow.", "cell_ang": [[12.857, 0.0, 0.0], [-2.052, 12.692, 0.0], [0.0, 0.0, 22.0]], "atoms": ["Ta1 0.00 0.00 0.00", "Cl2 0.04 -2.40 -0.10", "N3 -1.60 0.21 1.06", "O4 1.95 -0.02 -1.39", "O5 -1.01 -0.05 -1.61", "Cl 0.63 2.29 -0.07", "Cl 1.40 -0.23 1.85", "H -2.53 0.22 0.67", "H -1.61 0.31 2.06", "H 2.32 -0.93 -1.42", "Si -1.44 -0.67 -3.07", "Si 2.33 0.87 -2.76", "H -1.21 3.13 -0.72", "H 1.81 -3.11 -1.06", "O 2.56 -0.25 -3.90", "O -0.99 0.42 -4.18", "O -0.64 -2.05 -3.28", "O 1.04 1.75 -3.10", "O -3.00 -1.02 -3.22", "O 3.61 1.84 -2.61", "O 2.48 -3.00 -1.76", "O -1.89 3.57 -1.25", "Si -0.17 1.82 -4.18", "O 4.73 -1.41 -3.05", "Si 3.62 -1.43 -4.21"]}, "run_times": ["the ground state of a slab in VASP, in PBEsol and then r²SCAN and then HSE06, with its answer to a field (118 atoms): 1,450 s on 16 vCPUs (AMD EPYC).", "a core hole of a slab in VASP, in PBEsol and then r²SCAN and then HSE06, 5 runs (118 atoms): 718 to 943 s each on 16 vCPUs (AMD EPYC, Intel Xeon)."]}